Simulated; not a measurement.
{"formula": "C13H18BrNO", "space_group": "P2_1", "property": "electric field gradients and quadrupole couplings", "method": {"name": "r²SCAN+rVV10", "program": "dft", "known_error": "In our tests on 74 crystals, 83 quadrupole couplings of various elements lay typically 10% from the measured ones, and within 25% four times in five, though small ones can be far off."}, "notes": ["The gradients are for atoms at rest. Vzz is the tensor's principal value of largest size. A coupling is the size of eQVzz/h, for the isotope's tabulated quadrupole moment Q (Stone, IAEA, INDC(NDS)-0833, 2021). A site's number counts its element's sites in the structure's order.", "Our tests had no ²H, and no ¹⁴N in a molecule. Where water or a CH₃, NH₃ or NH₄ group turns, a measured coupling is an average, and can be far smaller.", "The remaining notes are on the crystal's structure and ground state.", "In a crystal of molecules, the gap in r²SCAN+rVV10 was typically 35 to 45% narrower than by G₀W₀ in our tests."], "caution": "Some of these results are doubtful; see the notes after them.", "values": {"sites": {"C1": {"Vzz_1e21_V_per_m2": 2.98, "asymmetry": 0.21}, "C2": {"Vzz_1e21_V_per_m2": 1.99, "asymmetry": 0.41}, "C3": {"Vzz_1e21_V_per_m2": 2.68, "asymmetry": 0.27}, "C4": {"Vzz_1e21_V_per_m2": -0.62, "asymmetry": 0.93}, "C5": {"Vzz_1e21_V_per_m2": 2.78, "asymmetry": 0.15}, "C6": {"Vzz_1e21_V_per_m2": 2.98, "asymmetry": 0.07}, "C7": {"Vzz_1e21_V_per_m2": 2.3, "asymmetry": 0.16}, "C8": {"Vzz_1e21_V_per_m2": 2.45, "asymmetry": 0.21}, "C9": {"Vzz_1e21_V_per_m2": 2.48, "asymmetry": 0.23}, "C10": {"Vzz_1e21_V_per_m2": 2.3, "asymmetry": 0.23}, "C11": {"Vzz_1e21_V_per_m2": -3.46, "asymmetry": 0.68}, "C12": {"Vzz_1e21_V_per_m2": 0.78, "asymmetry": 0.98}, "C13": {"Vzz_1e21_V_per_m2": 0.87, "asymmetry": 0.72}, "H1": {"Vzz_1e21_V_per_m2": 2.82, "asymmetry": 0.07, "isotope": "2H", "quadrupole_coupling_size_MHz": 0.195, "highest_NQR_line_MHz": 0.15}, "H2": {"Vzz_1e21_V_per_m2": 2.83, "asymmetry": 0.02, "isotope": "2H", "quadrupole_coupling_size_MHz": 0.196, "highest_NQR_line_MHz": 0.148}, "H3": {"Vzz_1e21_V_per_m2": 2.89, "asymmetry": 0.17, "isotope": "2H", "quadrupole_coupling_size_MHz": 0.2, "highest_NQR_line_MHz": 0.159}, "H4": {"Vzz_1e21_V_per_m2": 2.76, "asymmetry": 0.01, "isotope": "2H", "quadrupole_coupling_size_MHz": 0.191, "highest_NQR_line_MHz": 0.144}, "H5": {"Vzz_1e21_V_per_m2": 2.56, "asymmetry": 0.05, "isotope": "2H", "quadrupole_coupling_size_MHz": 0.177, "highest_NQR_line_MHz": 0.135}, "H6": {"Vzz_1e21_V_per_m2": 2.48, "asymmetry": 0.03, "isotope": "2H", "quadrupole_coupling_size_MHz": 0.171, "highest_NQR_line_MHz": 0.13}, "H7": {"Vzz_1e21_V_per_m2": 2.76, "asymmetry": 0.05, "isotope": "2H", "quadrupole_coupling_size_MHz": 0.191, "highest_NQR_line_MHz": 0.145}, "H8": {"Vzz_1e21_V_per_m2": 2.87, "asymmetry": 0.07, "isotope": "2H", "quadrupole_coupling_size_MHz": 0.198, "highest_NQR_line_MHz": 0.152}, "H9": {"Vzz_1e21_V_per_m2": 2.81, "asymmetry": 0.02, "isotope": "2H", "quadrupole_coupling_size_MHz": 0.195, "highest_NQR_line_MHz": 0.147}, "H10": {"Vzz_1e21_V_per_m2": 2.9, "asymmetry": 0.07, "isotope": "2H", "quadrupole_coupling_size_MHz": 0.201, "highest_NQR_line_MHz": 0.154}, "H11": {"Vzz_1e21_V_per_m2": 2.53, "asymmetry": 0.05, "isotope": "2H", "quadrupole_coupling_size_MHz": 0.175, "highest_NQR_line_MHz": 0.133}, "H12": {"Vzz_1e21_V_per_m2": 2.77, "asymmetry": 0.03, "isotope": "2H", "quadrupole_coupling_size_MHz": 0.191, "highest_NQR_line_MHz": 0.145}, "H13": {"Vzz_1e21_V_per_m2": 2.75, "asymmetry": 0.03, "isotope": "2H", "quadrupole_coupling_size_MHz": 0.19, "highest_NQR_line_MHz": 0.144}, "H14": {"Vzz_1e21_V_per_m2": 2.57, "asymmetry": 0.05, "isotope": "2H", "quadrupole_coupling_size_MHz": 0.178, "highest_NQR_line_MHz": 0.135}, "H15": {"Vzz_1e21_V_per_m2": 2.91, "asymmetry": 0.07, "isotope": "2H", "quadrupole_coupling_size_MHz": 0.201, "highest_NQR_line_MHz": 0.154}, "H16": {"Vzz_1e21_V_per_m2": 2.78, "asymmetry": 0.02, "isotope": "2H", "quadrupole_coupling_size_MHz": 0.192, "highest_NQR_line_MHz": 0.145}, "H17": {"Vzz_1e21_V_per_m2": 2.82, "asymmetry": 0.01, "isotope": "2H", "quadrupole_coupling_size_MHz": 0.195, "highest_NQR_line_MHz": 0.147}, "H18": {"Vzz_1e21_V_per_m2": 2.8, "asymmetry": 0.02, "isotope": "2H", "quadrupole_coupling_size_MHz": 0.193, "highest_NQR_line_MHz": 0.146}, "O": {"Vzz_1e21_V_per_m2": -15.9, "asymmetry": 0.99, "isotope": "17O", "quadrupole_coupling_size_MHz": 9.84, "highest_NQR_line_MHz": 2.61}, "N": {"Vzz_1e21_V_per_m2": -10.1, "asymmetry": 0.01, "isotope": "14N", "quadrupole_coupling_size_MHz": 5.01, "highest_NQR_line_MHz": 3.77}, "Br": {"Vzz_1e21_V_per_m2": 73.5, "asymmetry": 0.09, "Vzz_axis": "towards a neighbouring C", "isotope": "79Br", "quadrupole_coupling_size_MHz": 548, "highest_NQR_line_MHz": 275}}}, "structure": {"cell": {"a": 8.826, "b": 7.134, "c": 9.756, "beta": 97.54}, "sites": [["C", "2a", 0.0221, 0, 0.3596], ["C", "2a", 0.0671, 0.1653, 0.2721], ["C", "2a", 0.0685, 0.7568, 0.8121], ["C", "2a", 0.0889, 0.3677, 0.7242], ["C", "2a", 0.0909, 0.7306, 0.9548], ["C", "2a", 0.1734, 0.8657, 0.7519], ["C", "2a", 0.2164, 0.4521, 0.2697], ["C", "2a", 0.2139, 0.8118, 0.037], ["C", "2a", 0.2967, 0.949, 0.8327], ["C", "2a", 0.301, 0.2241, 0.4315], ["C", "2a", 0.3153, 0.9206, 0.9747], ["C", "2a", 0.3385, 0.5509, 0.3689], ["C", "2a", 0.4084, 0.3923, 0.465], ["H", "2a", 0.0107, 0.6444, 1.0023], ["H", "2a", 0.0499, 0.3294, 0.8221], ["H", "2a", 0.0749, 0.4611, 0.4729], ["H", "2a", 0.0994, 0.2404, 0.6645], ["H", "2a", 0.128, 0.9215, 0.3939], ["H", "2a", 0.137, 0.1031, 0.1978], ["H", "2a", 0.1216, 0.5429, 0.2292], ["H", "2a", 0.1573, 0.8869, 0.6409], ["H", "2a", 0.2009, 0.4339, 0.7477], ["H", "2a", 0.2315, 0.7903, 0.1477], ["H", "2a", 0.2655, 0.3909, 0.1813], ["H", "2a", 0.2747, 0.1501, 0.5235], ["H", "2a", 0.285, 0.6554, 0.4285], ["H", "2a", 0.3517, 0.123, 0.3654], ["H", "2a", 0.3772, 0.0351, 0.7862], ["H", "2a", 0.4145, 0.433, 0.5735], ["H", "2a", 0.4223, 0.6224, 0.3147], ["H", "2a", 0.5241, 0.3569, 0.4458], ["O", "2a", 0.0399, 0.5698, 0.5241], ["N", "2a", 0.1608, 0.3043, 0.3557], ["Br", "2a", 0.4862, 0.0264, 0.0864]], "relaxed_in": "r²SCAN+rVV10", "starting_structure": "a measured one from the Crystallography Open Database"}, "ground_state": {"method": "r²SCAN+rVV10", "program": "dft", "energy_above_hull_meV_per_atom": 182, "magnetic_order": "none"}, "notes_on_the_results": {"notes": ["Among the atoms of Br, Vzz lies along 2 different directions.", "By Löwdin's projections, Br's p orbital along the axis of Vzz holds 1.20 electrons, and the two across it 1.95 each on average. These counts move charge from anions to cations, so they compare only between sites with like neighbours, and to about 0.03 electron. In our tests such counts followed large changes of a gradient, but not always those of about 10%.", "Where the asymmetry is near 1, Vzz's sign and axis say little.", "The remaining notes are on the crystal's structure and ground state.", "Its volume ends 8% smaller than in the measured structure from which it began. The calculation leaves out thermal and zero-point expansion."]}, "run_times": {"this_property": ["r²SCAN+rVV10 single point with electric field gradients (68 atoms, 72 k-points): 27 s on 16 vCPUs (AMD EPYC).", "r²SCAN+rVV10 single point (68 atoms, 72 k-points): 39 s on 16 vCPUs (AMD EPYC).", "Together these used 18 vCPU-minutes."]}}